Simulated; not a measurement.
{"series": "Exchange of dmamp in Ge(dmamp)2 with a co-reactant, in the gas", "what_changes": "the co-reactant", "about": "These values are gathered from the members' own records, and the series may have further members that aren't given here. A pair of members is compared in the methods that have both. The methods disagree on it if two put it in opposite orders, each by more than any stated margin, and it's otherwise too close to tell if one is within that margin. Signs are counted likewise. A percentage is null where the mean size is within the margin. Agreement between methods doesn't show that they're right.", "quantities": [{"quantity": "the reaction's enthalpy at 298 K, in kJ/mol", "methods_and_checks": ["Single points, in Gaussian bases, on PBE0-D3(BJ) structures, with shared vibrational and spin–orbit terms. CCSD(T) is in a triple-zeta basis, with MP2's correction to quadruple zeta. A member may never have been made. The check that follows covers only the members that are marked as within it. On 30 measured exchange enthalpies (nearly all the mean, per ligand, of replacing all of a centre's halides, methyls or hydrides with HF or water), ωB97M-V is off by a mean of 5 kJ/mol (11%), and passes the marks that were set beforehand."], "members": [{"member": "HF, which leaves F on the centre and gives H–dmamp", "ωB97M-V": -33.2, "PBE0-D3(BJ)": -32.3, "r²SCAN-D4": -36.2, "ωB97M(2)": -31.5}, {"member": "NH3, which leaves NH2 on the centre and gives H–dmamp", "ωB97M-V": 67.8, "PBE0-D3(BJ)": 60.1, "r²SCAN-D4": 65.2, "ωB97M(2)": 68.5}, {"member": "H2O, which leaves OH on the centre and gives H–dmamp", "ωB97M-V": 20.1, "PBE0-D3(BJ)": 18.1, "r²SCAN-D4": 17.4, "ωB97M(2)": 19.3}], "agreement": {"margin": 4.0, "all methods": {"on_each_member's_sign": {"agree": 3, "disagree": 0}, "on_each_pair's_order": {"agree": 3, "disagree": 0}}, "PBE0-D3(BJ) against ωB97M-V": {"on_each_member's_sign": {"agree": 3, "disagree": 0}, "on_each_pair's_order": {"agree": 3, "disagree": 0}, "mean_difference": -2.93, "mean_absolute_difference_as_percent_of_the_mean_size": 8.8, "mean_absolute_difference_in_changes_between_members_as_percent_of_their_mean_size": 8.5}, "r²SCAN-D4 against ωB97M-V": {"on_each_member's_sign": {"agree": 3, "disagree": 0}, "on_each_pair's_order": {"agree": 3, "disagree": 0}, "mean_difference": -2.77, "mean_absolute_difference_as_percent_of_the_mean_size": 6.9, "mean_absolute_difference_in_changes_between_members_as_percent_of_their_mean_size": 0.4}, "ωB97M(2) against ωB97M-V": {"on_each_member's_sign": {"agree": 3, "disagree": 0}, "on_each_pair's_order": {"agree": 3, "disagree": 0}, "mean_difference": 0.533, "mean_absolute_difference_as_percent_of_the_mean_size": 2.6, "mean_absolute_difference_in_changes_between_members_as_percent_of_their_mean_size": 2.5}}}, {"quantity": "the saddle point's enthalpy over the separate reactants at 298 K, in kJ/mol", "methods_and_checks": ["Single points, in Gaussian bases, on PBE0-D3(BJ) structures, with shared vibrational and spin–orbit terms. CCSD(T) is in a triple-zeta basis, with MP2's correction to quadruple zeta. A member may never have been made. The check that follows covers only the members that are marked as within it. A check on 9 measured activation energies (of β-hydride elimination from alkyls of B, Al and Ga, and of the decay of SiH4, Si2H6 and GeH4) missed its marks, as only 5 gave a saddle in PBE0. With ωB97M-V added for such saddles, 9 of the same cases give one, and ωB97M-V is off by a mean of 10 kJ/mol (6.3%), and most on Si2H6, whose saddle lies under its products. Its changes between like molecules are 83% off, and too few are clear for a verdict. Any complex of the two reactants isn't calculated here. Where a Lewis acid meets a base such as NH3 or H2O, the barrier from their complex can be higher by 100 kJ/mol or more."], "members": [{"member": "HF, which leaves F on the centre and gives H–dmamp", "note": "The saddle lies below the separate reactants, which first bind to each other.", "ωB97M-V": -2.7, "PBE0-D3(BJ)": -4.1, "r²SCAN-D4": -10.7, "ωB97M(2)": 5.2}, {"member": "NH3, which leaves NH2 on the centre and gives H–dmamp", "ωB97M-V": 92.6, "PBE0-D3(BJ)": 79.0, "r²SCAN-D4": 78.2, "ωB97M(2)": 96.4}, {"member": "H2O, which leaves OH on the centre and gives H–dmamp", "ωB97M-V": 59.5, "PBE0-D3(BJ)": 53.0, "r²SCAN-D4": 49.2, "ωB97M(2)": 66.0}], "agreement": {"margin": 4.0, "all methods": {"on_each_member's_sign": {"agree": 2, "disagree": 1}, "on_each_pair's_order": {"agree": 3, "disagree": 0}}, "PBE0-D3(BJ) against ωB97M-V": {"on_each_member's_sign": {"agree": 2, "disagree": 0, "too_close_to_tell": 1}, "on_each_pair's_order": {"agree": 3, "disagree": 0}, "mean_difference": -7.17, "mean_absolute_difference_as_percent_of_the_mean_size": 13.9, "mean_absolute_difference_in_changes_between_members_as_percent_of_their_mean_size": 12.8}, "r²SCAN-D4 against ωB97M-V": {"on_each_member's_sign": {"agree": 2, "disagree": 0, "too_close_to_tell": 1}, "on_each_pair's_order": {"agree": 3, "disagree": 0}, "mean_difference": -10.9, "mean_absolute_difference_as_percent_of_the_mean_size": 21.1, "mean_absolute_difference_in_changes_between_members_as_percent_of_their_mean_size": 6.7}, "ωB97M(2) against ωB97M-V": {"on_each_member's_sign": {"agree": 2, "disagree": 0, "too_close_to_tell": 1}, "on_each_pair's_order": {"agree": 3, "disagree": 0}, "mean_difference": 6.07, "mean_absolute_difference_as_percent_of_the_mean_size": 11.8, "mean_absolute_difference_in_changes_between_members_as_percent_of_their_mean_size": 4.3}}}]}